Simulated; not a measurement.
{"formula": "UAs2", "space_group": "P4/nmm", "property": "relaxed structure and ground state", "method": {"name": "BLYP", "program": "dft", "in_general": "The crystal is relaxed with density functional theory in a plane-wave PAW code, using BLYP, a GGA functional, with spin. DFT starts from a learned potential's guess (PET-MAD or PET-OMat) where that lies near the starting structure, and from the starting structure too where the guess goes far. A few collinear magnetic orders are tried wherever a moment survives, and the relaxation keeps the starting symmetry unless such an order lowers it. All this is at 0 K, for perfectly ordered crystals, without zero-point energy, spin–orbit coupling, a Hubbard U or long-range dispersion forces.", "caveats": ["The moments on uranium are the spins alone, without the orbital moment, which opposes the spin and is usually as large or larger. The real moments on uranium, and their order, may be quite different, and in many such metals they vanish.", "Spin–orbit coupling, which is left out, splits the 5f bands of uranium, and DFT can miss strong correlation in them, so the real states at the Fermi level may be quite different."]}, "notes": ["The moments on uranium are the spins alone, without the orbital moment, which opposes the spin and is usually as large or larger. The real moments on uranium, and their order, may be quite different, and in many such metals they vanish.", "Uranium has no stable isotope, so this crystal is radioactive."], "structure": {"origin_choice": 2, "cell": {"a": 4.072, "c": 8.376}, "sites": [["U", "2c", 0.25, 0.25, 0.2811], ["As", "2a", 0.75, 0.25, 0], ["As", "2c", 0.25, 0.25, 0.6384]], "relaxed_in": "BLYP", "starting_structure": "a measured one from the Crystallography Open Database", "before_relaxation": {"space_group": "P4/nmm", "origin_choice": 2, "cell": {"a": 3.954, "c": 8.116}, "sites": [["U", "2c", 0.25, 0.25, 0.2827], ["As", "2a", 0.75, 0.25, 0], ["As", "2c", 0.25, 0.25, 0.641]]}}, "values": {"volume_Å3_per_atom": 23.15, "density_g_per_cm3": 9.27, "formation_energy_eV_per_atom": -0.643, "band_gap_eV": 0.0, "magnetic_order": "antiferromagnetic", "net_spin_moment_μB_per_formula_unit": 0.0, "largest_atomic_spin_moment_μB": 1.73}, "measured": ["Measured at an unlisted temperature: a = 3.954 Å and c = 8.116 Å (Journal de Physique (Paris) 26, 561, 1965; COD 1541347). The relaxed volume is 9.5% larger. In the measured cell, the relaxed fractional coordinates put every atom within 0.03 Å of its measured place."], "notes_on_the_results": {"notes": ["Relaxed UAs₂: space group P4/nmm, 6 atoms in the primitive cell, 23.15 Å³ per atom, 9.27 g/cm³", "Neighbours: U has 9 As (4 at 2.96, 1 at 2.99 and 4 at 3.11 Å). As1 has 4 As at 2.88 Å and 4 U at 3.11 Å. As2 has 5 U (4 at 2.96 and 1 at 2.99 Å).", "Formation energy: −0.643 eV per atom, from α-U (space group Cmcm) and grey As (space group R-3m).", "Magnetism: antiferromagnetic, with no net moment. Spins are opposed in half of the U–U pairs at 4.07 Å and in half at 4.66 Å. The spins form (100) layers 2.0 Å apart, two up and two down. The moments within atomic spheres, whose radii are about 0.4 of each atom's shortest bond and so grow with it, are U ±1.73 μB.", "This is the lowest state found from eight collinear starts. On the structure relaxed from parallel spins, rougher runs with fewer k-points give the states these energies in meV per U, by the share of U–U pairs that are opposed: none at 4.05 Å, none at 4.64 Å and all at 5.55 Å, −4.4; parallel, 0; this order (half at 4.05 Å, half at 4.64 Å and half at 5.55 Å), +2.6; none at 4.05 Å, all at 4.64 Å and all at 5.55 Å, +4.6; all at 4.05 Å, half at 4.64 Å and half at 5.55 Å, +28. With each relaxed and with the full k-points, this state lies 5.2 meV per U below parallel spins. The order that is lowest in the list ends 2.8 meV per U above this one. The list leaves out further states, from +7.1 up.", "This order strains the crystal by up to 1.3% and shifts atoms by up to 0.02 Å, which is averaged out in the structure above.", "Band gap (BLYP): none, so it is a metal. The density of states at the Fermi level, averaged over about 0.1 eV, is 0.94 per eV per atom. Spin–orbit coupling, which is left out, splits the 5f bands of uranium, and DFT can miss strong correlation in them, so the real states at the Fermi level may be quite different."]}, "run_times": {"this_calculation": ["BLYP single point, 13 runs: from 6 s (6 atoms, 216 k-points, light settings) to 70 s (12 atoms, 288 k-points, spin-polarised) on 4 vCPUs (AMD EPYC), summing to 5.0 min.", "BLYP single point, 3 runs (spin-polarised): from 43 s to 2.4 min (both of those: 24 atoms, 90 k-points, light settings) on 16 vCPUs, summing to 4.1 min.", "BLYP relaxation (6 atoms, 294 k-points, spin-polarised, 8 steps): 62 s on 4 vCPUs (AMD EPYC).", "BLYP relaxation, 3 runs (spin-polarised): from 35 s (6 atoms, 576 k-points, 4 steps) to 1.8 min (12 atoms, 160 k-points, 6 steps) on 16 vCPUs, summing to 3.5 min.", "BLYP single point with band energies (12 atoms, 288 k-points, bands at 228 k-points, spin-polarised): 49 s on 16 vCPUs (AMD EPYC).", "Together these used 2.7 vCPU-hours."]}}